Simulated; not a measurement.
{"formula": "Y2RuPt", "space_group": "P4/mmm", "property": "electric field gradients and quadrupole couplings", "method": {"name": "r²SCAN", "program": "dft", "known_error": "These runs use's own PAW data, which differ from the ground state's."}, "notes": ["The gradients are for atoms at rest. Vzz is the tensor's principal value of largest size. A coupling is the size of eQVzz/h, for the isotope's tabulated quadrupole moment Q (Stone, IAEA, INDC(NDS)-0833, 2021).", "Spin–orbit coupling is left out, which can move the gradients at and beside Pt. In our tests it moved some heavy elements' by next to nothing, and Bi's in Bi₂Se₃ by over half.", "We haven't compared a gradient at Pt with measurement, so the known error doesn't cover it."], "caution": "Some of these results are doubtful; see the notes after them.", "values": {"sites": {"Y": {"Vzz_1e21_V_per_m2": -1.7, "asymmetry": 1.0}, "Ru": {"Vzz_1e21_V_per_m2": -4.55, "asymmetry": 0.0, "isotope": "101Ru", "quadrupole_coupling_size_MHz": 50.6, "highest_NQR_line_MHz": 15.2}, "Pt": {"Vzz_1e21_V_per_m2": 15.1, "asymmetry": 0.0, "Vzz_axis": "along c"}}}, "structure": {"cell": {"a": 4.817, "c": 3.494}, "sites": [["Y", "2e", 0, 0.5, 0.5], ["Ru", "1a", 0, 0, 0], ["Pt", "1c", 0.5, 0.5, 0]], "relaxed_in": "r²SCAN", "starting_structure": "a calculated one from the Alexandria database"}, "ground_state": {"method": "r²SCAN", "program": "dft", "energy_above_hull_meV_per_atom": 32, "magnetic_order": "none"}, "notes_on_the_results": {"notes": ["By Löwdin's projections in the DFT code, Pt's d orbitals hold 9.01 electrons, and dxy + dx²−y² − (dxz + dyz)/2 − dz² is −0.03, with z along the axis of Vzz. These counts move charge from anions to cations, so they compare only between sites with like neighbours, and to about 0.03 electron. A positive imbalance makes Vzz more positive, but uneven p orbitals, which aren't counted, often outweigh it.", "The gradient at Pt is what is left of large parts that cancel.", "At Y and Ru, a coarser mesh of k-points may change the gradient by up to a quarter, or by 0.04 × 10²¹ V/m² where it is small.", "Where the asymmetry is near 1, Vzz's sign and axis say little.", "The remaining notes are on the crystal's structure and ground state.", "The crystal lies 32 meV per atom above another structure of this formula, one from Alexandria in space group P4/mmm too but with its atoms arranged differently."]}, "run_times": {"this_property": ["r²SCAN single point with electric field gradients (4 atoms, 12,544 k-points): 1.7 min on 4 vCPUs (Intel Xeon).", "r²SCAN single point with electric field gradients on a coarser k-mesh as a check (4 atoms, 4,608 k-points): 38 s on 4 vCPUs (Intel Xeon).", "r²SCAN single point (4 atoms, 2,548 k-points): 15 s on 4 vCPUs (AMD EPYC).", "Together these used 10 vCPU-minutes."]}}